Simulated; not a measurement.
{"formula": "Pb5O4(SO4)", "space_group": "P2_1/c", "property": "band gap", "method": {"name": "HSE06, without phonons or spin–orbit coupling, but for the values that name the coupling", "program": "dft", "known_error": "In our tests on 150 semiconductors to which it gave 1 to 4 eV, HSE06 missed the measured gap by 0.3 eV on average, and was up to about 1 eV too narrow in ionic ones."}, "notes": ["The change that spin–orbit coupling makes to the gap is from HSE06 made self-consistent with it.", "HSE06's band edges weren't searched for again with the coupling, so its gap with that may really be narrower.", "In our tests on 16 gaps under 4 eV, HSE06 with the coupling was 0.2 eV narrower than measured on average, and it can be 1 eV narrower in an ionic crystal.", "Coordinates of k are in the reciprocal axes of the conventional cell."], "caution": "The crystal's structure or ground state is in some doubt; see the notes after the results.", "values": {"band_gap_eV": 3.44, "gap_type": "indirect", "valence_top_at": "zone-boundary point k = (0.5, 0, 0)", "conduction_bottom_at": "Γ", "least_direct_gap_eV": 3.51, "least_direct_gap_at": "Γ", "band_gap_with_spin_orbit_eV": 3.32, "least_direct_gap_with_spin_orbit_eV": 3.39}, "structure": {"cell": {"a": 7.324, "b": 11.988, "c": 11.62, "beta": 91.23}, "sites": [["Pb", "4e", 0.1039, 0.2382, 0.3824], ["Pb", "4e", 0.1226, 0.5901, 0.8925], ["Pb", "4e", 0.1363, 0.5856, 0.3804], ["Pb", "4e", 0.3764, 0.7484, 0.6184], ["Pb", "4e", 0.3772, 0.0618, 0.6156], ["S", "4e", 0.3579, 0.0988, 0.1527], ["O", "4e", 0.1331, 0.7325, 0.4929], ["O", "4e", 0.1319, 0.0841, 0.4902], ["O", "4e", 0.1422, 0.668, 0.2107], ["O", "4e", 0.2025, 0.1757, 0.1259], ["O", "4e", 0.3244, -0.0104, 0.0993], ["O", "4e", 0.3741, 0.0863, 0.2808], ["O", "4e", 0.3904, 0.5946, 0.005], ["O", "4e", 0.4709, 0.6514, 0.3887]], "relaxed_in": "r²SCAN", "starting_structure": "a measured one from the Crystallography Open Database"}, "ground_state": {"method": "r²SCAN", "program": "dft", "energy_above_hull_meV_per_atom": 0, "band_gap_eV": 2.91, "band_gap_with_spin_orbit_eV": 2.78, "magnetic_order": "none"}, "notes_on_the_results": {"notes": ["The remaining notes are on the crystal's structure and ground state.", "The ground state's band edges weren't searched for again with spin–orbit coupling, so its gap with that may be too wide."]}, "run_times": {"this_property": ["HSE06 single point with band energies, 2 runs (56 atoms): 35 s (4 k-points, bands at 1 k-point) and 95 s (6 k-points, bands at 7 k-points) on 32 vCPUs (Intel Xeon).", "HSE06+SOC single point with band energies (56 atoms, 4 k-points, bands at 1 k-point): 3.9 min on 32 vCPUs (Intel Xeon).", "Together these used 3.2 vCPU-hours."]}}